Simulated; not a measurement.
{"formula": "RbEuPS4", "space_group": "P2_1/m", "property": "magnetic ordering temperature, exchange couplings and magnons", "method": {"name": "r²SCAN+U (U = 5.4 eV on Eu) linear response, with a classical Monte Carlo", "program": "The DFT code and UppASD 6.0.2", "known_error": "It gave 0.5 to 2.9 times the measured one, and came within a quarter for none."}, "notes": ["These values belong to the calculated collinear order, which may well not be the real one, and another order would have others.", "The spins are turned slightly, with all the electrons free to relax, and the energy is mapped on E = −Σ J e·e over pairs of unit vectors, so a positive J favours parallel spins.", "The Curie–Weiss temperature is much rougher than an ordering temperature, and can have the wrong sign where couplings compete.", "A coupling's neighbours are the number of such pairs that an atom of its first site has, on average.", "With the same couplings, quantum spins S would have mean-field and Curie–Weiss temperatures (S + 1)/S times as large as these classical ones.", "The model leaves out the spins' dipolar energy, which matters where they order at a few kelvin.", "With a U the couplings and magnons may still be too strong. Classical spins order too low, which can hide that in the temperature.", "The remaining notes are on the crystal's structure and ground state.", "r²SCAN can make the volume of a compound of divalent Eu 5% too small.", "r²SCAN puts europium's filled 4f states too high, so the real gap may be much wider than r²SCAN's.", "r²SCAN+rVV10 can choose the wrong magnetic order, or give one to a crystal that really has none."], "caution": "Some of these results are doubtful; see the notes after them.", "structure": {"cell": {"a": 6.363, "b": 6.645, "c": 9.046, "beta": 108.97}, "sites": [["Rb", "2e", 0.1976, 0.25, 0.4211], ["Eu", "2e", 0.281, 0.25, 0.9618], ["P", "2e", 0.6898, 0.25, 0.805], ["S", "2e", 0.8612, 0.25, 0.041], ["S", "2e", 0.8964, 0.25, 0.6746], ["S", "4f", 0.5127, 0.5026, 0.2398]], "relaxed_in": "r²SCAN+rVV10", "starting_structure": "a calculated one from the Open Quantum Materials Database"}, "values": {"curie_temperature_K": 1.1, "mean_field_temperature_K": 3.1, "curie_weiss_temperature_K": 3.1, "model_keeps_the_order": true, "magnon_bandwidth_meV": 0.47, "spin_wave_stiffness_meV_Å2": 0.28, "exchange_stiffness_pJ_per_m": 0.0, "mean_spins_with_what_they_induce_μB": {"Eu": 7.0}, "chief_couplings": [{"pair": "Eu–Eu", "distance_Å": 4.25, "neighbours": 2, "J_meV": 0.36}, {"pair": "Eu–Eu", "distance_Å": 5.09, "neighbours": 2, "J_meV": 0.04}]}, "ground_state": {"method": "r²SCAN+rVV10", "program": "dft", "energy_above_hull_meV_per_atom": 0, "magnetic_order": "ferromagnetic", "kind_of_order_is_decided_in_this_method": false}, "notes_on_the_results": {"notes": ["Europium's couplings are weak, so they can be sensitive to the PAW data, to the U, and to the orbitals on which that acts, which here are orthogonalised pseudo-atomic ones.", "In this calculation it is an insulator.", "All of one atom's couplings add up to: Eu +0.80 meV. The model fades them out between 7 and 14 Å, and each sum is of the faded ones, though the chief couplings are given whole.", "In the model this order is stable against every small turn, so no spiral, canting or other order lies lower.", "In one direction its order has next to no stiffness, since its layers or chains are hardly coupled or since couplings cancel, and a lone layer or chain of such spins never quite orders. So the Monte Carlo's figure is only an estimate: the temperature at which the order spreads across the finite sample that was simulated, or across one of its layers. Whether and where the real crystal orders would depend on its anisotropy and on quantum fluctuations, which are left out.", "The magnons are from linear spin-wave theory without anisotropy. Their stiffness is the geometric mean of three principal values that run from 0.04 to 1.2 meV Å².", "The response is on a k-mesh of 60 points, with a smearing of 0.05 eV.", "The remaining notes are on the crystal's structure and ground state.", "The magnetic order is undecided, since the lowest states are too close to rank with confidence."]}, "run_times": {"this_property": ["r²SCAN+U single point (14 atoms, 54 k-points, spin-polarised, light settings): 12 s on 16 vCPUs (Intel Xeon).", "r²SCAN+U single point with exchange couplings (14 atoms, 60 k-points, spin-polarised): 4.2 min on 8 vCPUs (Intel Xeon).", "UppASD, classical Heisenberg Monte Carlo temperature scan with the model's ground state and spin waves (2 spins and 60 couplings per cell, supercells of some thousands of spins): 95 s on 2 vCPUs (AMD EPYC).", "Together these used 40 vCPU-minutes."]}}